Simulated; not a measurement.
{"formula": "TiTaO4", "space_group": "I4_1md", "property": "shifts of the vibrations at Γ with pressure", "method": {"name": "harmonic modes at Γ, from force constants by displacements in r²SCAN+U, in cells with 2% less and more volume, with the shape and atoms relaxed, in the same magnetic order", "program": "The DFT code, with our own scripts for the modes and their slopes", "known_error": "We haven't tested a magnet's slopes against measurement, but in 14 insulators without moments, half of 62 measured slopes, all under 10 cm⁻¹ per GPa, were met within 0.4."}, "notes": ["A Grüneisen parameter is −d ln ν/d ln V, and a slope is that times the frequency over the bulk modulus, both at zero pressure and 0 K.", "In our tests, two codes' Grüneisen parameters differed by up to 0.15 for lines above 170 cm⁻¹, and mostly by up to 0.4 for those from 90 to 150, and none under 90 was compared. For a line near 90 cm⁻¹ that pressure softens fast, they were −5.9 and −4.4.", "Polar modes are taken at their transverse frequencies.", "The magnetic order lowers the symmetry, and so splits some lines. Their means are given.", "The values leave out spin–orbit coupling.", "The remaining notes are on the crystal's structure and ground state.", "r²SCAN+U can choose the wrong magnetic order, or give one to a crystal that really has none.", "A U can give moments to a compound with one d electron that really has none, as it does the metal SrVO₃, and VO₂, whose ions really pair."], "structure": {"cell": {"a": 6.654, "c": 6.193}, "sites": [["Ti", "4a", 0, 0, 0], ["Ta", "4a", 0, 0, 0.4888], ["O", "8b", 0, 0.198, 0.7374], ["O", "8b", 0, 0.2017, 0.2633]], "relaxed_in": "r²SCAN+U (U = 1.4 eV on Ti)", "starting_structure": "a calculated one from the Materials Project"}, "values": {"highest_mode_slope_cm-1_per_GPa": 4.5, "highest_mode_gruneisen_parameter": 1.21, "least_gruneisen_parameter_of_modes_from_50_cm-1": -6.0, "modes": [{"frequency_cm-1": 111, "symmetry": "E", "allowed_in": "Raman and infrared", "gruneisen_parameter": -0.6, "slope_cm-1_per_GPa": -0.3, "kinetic_energy_and_motion": "Ta 44%, Ti 29%, O 27%"}, {"frequency_cm-1": 126, "symmetry": "B1", "allowed_in": "Raman", "gruneisen_parameter": -0.6, "slope_cm-1_per_GPa": -0.3, "kinetic_energy_and_motion": "Ta 76%, Ti 18%"}, {"frequency_cm-1": 139, "symmetry": "B2", "allowed_in": "Raman", "gruneisen_parameter": -6.0, "slope_cm-1_per_GPa": -3.7, "kinetic_energy_and_motion": "O 100%"}, {"frequency_cm-1": 174, "symmetry": "E", "allowed_in": "Raman and infrared", "gruneisen_parameter": 1.39, "slope_cm-1_per_GPa": 1.1, "kinetic_energy_and_motion": "O 53%, Ta 46%"}, {"frequency_cm-1": 211, "symmetry": "E", "allowed_in": "Raman and infrared", "gruneisen_parameter": 0.22, "slope_cm-1_per_GPa": 0.2, "kinetic_energy_and_motion": "O 51%, Ti 24%, Ta 24%"}, {"frequency_cm-1": 257, "symmetry": "A2", "allowed_in": "neither Raman nor infrared", "gruneisen_parameter": -0.95, "slope_cm-1_per_GPa": -1.1, "kinetic_energy_and_motion": "O 100%"}, {"frequency_cm-1": 260, "symmetry": "E", "allowed_in": "Raman and infrared", "gruneisen_parameter": 0.12, "slope_cm-1_per_GPa": 0.1, "kinetic_energy_and_motion": "O 55%, Ti 45%"}, {"frequency_cm-1": 273, "symmetry": "B2", "allowed_in": "Raman", "gruneisen_parameter": -0.95, "slope_cm-1_per_GPa": -1.1, "kinetic_energy_and_motion": "O 100%"}, {"frequency_cm-1": 302, "symmetry": "A1", "allowed_in": "Raman and infrared", "gruneisen_parameter": 1.95, "slope_cm-1_per_GPa": 2.6, "kinetic_energy_and_motion": "O 75%, Ta 25%; stretches Ta–O and Ti–O"}, {"frequency_cm-1": 311, "symmetry": "B1", "allowed_in": "Raman", "gruneisen_parameter": 0.66, "slope_cm-1_per_GPa": 0.9, "kinetic_energy_and_motion": "Ti 73%, Ta 20%"}, {"frequency_cm-1": 325, "symmetry": "E", "allowed_in": "Raman and infrared", "gruneisen_parameter": 1.79, "slope_cm-1_per_GPa": 2.6, "kinetic_energy_and_motion": "Ti 66%, Ta 19%"}, {"frequency_cm-1": 326, "symmetry": "A1", "allowed_in": "Raman and infrared", "gruneisen_parameter": 1.52, "slope_cm-1_per_GPa": 2.2, "kinetic_energy_and_motion": "Ti 83%; stretches Ti–O"}, {"frequency_cm-1": 417, "symmetry": "A2", "allowed_in": "neither Raman nor infrared", "gruneisen_parameter": 0.19, "slope_cm-1_per_GPa": 0.4, "kinetic_energy_and_motion": "O 100%"}, {"frequency_cm-1": 435, "symmetry": "B1", "allowed_in": "Raman", "gruneisen_parameter": 2.25, "slope_cm-1_per_GPa": 4.3, "kinetic_energy_and_motion": "O 92%; stretches Ti–O"}, {"frequency_cm-1": 437, "symmetry": "E", "allowed_in": "Raman and infrared", "gruneisen_parameter": 2.51, "slope_cm-1_per_GPa": 4.9, "kinetic_energy_and_motion": "O 90%; stretches Ti–O"}, {"frequency_cm-1": 437, "symmetry": "A1", "allowed_in": "Raman and infrared", "gruneisen_parameter": 1.87, "slope_cm-1_per_GPa": 3.6, "kinetic_energy_and_motion": "O 100%; stretches Ti–O"}, {"frequency_cm-1": 473, "symmetry": "E", "allowed_in": "Raman and infrared", "gruneisen_parameter": 1.2, "slope_cm-1_per_GPa": 2.5, "kinetic_energy_and_motion": "O 98%"}, {"frequency_cm-1": 495, "symmetry": "E", "allowed_in": "Raman and infrared", "gruneisen_parameter": 2.2, "slope_cm-1_per_GPa": 4.8, "kinetic_energy_and_motion": "O 93%; stretches Ta–O"}, {"frequency_cm-1": 498, "symmetry": "B1", "allowed_in": "Raman", "gruneisen_parameter": 1.2, "slope_cm-1_per_GPa": 2.6, "kinetic_energy_and_motion": "O 98%; stretches Ta–O and Ti–O"}, {"frequency_cm-1": 586, "symmetry": "E", "allowed_in": "Raman and infrared", "gruneisen_parameter": 1.65, "slope_cm-1_per_GPa": 4.3, "kinetic_energy_and_motion": "O 96%; stretches Ta–O"}, {"frequency_cm-1": 608, "symmetry": "A1", "allowed_in": "Raman and infrared", "gruneisen_parameter": 1.99, "slope_cm-1_per_GPa": 5.4, "kinetic_energy_and_motion": "O 100%; stretches Ta–O"}, {"frequency_cm-1": 664, "symmetry": "B1", "allowed_in": "Raman", "gruneisen_parameter": 1.65, "slope_cm-1_per_GPa": 4.8, "kinetic_energy_and_motion": "O 99%; stretches Ti–O and Ta–O"}, {"frequency_cm-1": 740, "symmetry": "A1", "allowed_in": "Raman and infrared", "gruneisen_parameter": 0.93, "slope_cm-1_per_GPa": 3.1, "kinetic_energy_and_motion": "O 98%; stretches Ta–O and Ti–O"}, {"frequency_cm-1": 847, "symmetry": "B1", "allowed_in": "Raman", "gruneisen_parameter": 1.21, "slope_cm-1_per_GPa": 4.5, "kinetic_energy_and_motion": "O 100%; stretches Ta–O"}], "bulk_modulus_GPa": 225, "percent_change_of_axes_for_1_percent_of_volume": {"a": 0.33, "c": 0.34}}, "ground_state": {"method": "r²SCAN+U", "program": "dft", "energy_above_hull_meV_per_atom": 0, "magnetic_order": "antiferromagnetic"}, "notes_on_the_results": {"notes": ["A separate calculation of its harmonic spectrum, by frozen waves, found no imaginary mode at its own wavevectors."]}, "run_times": {"this_property": ["r²SCAN+U relaxation in a fixed cell, 7 runs (24 atoms, 128 k-points, spin-polarised): from 39 s (3 steps) to 78 s (7 steps) on 16 vCPUs (AMD EPYC), summing to 7.1 min.", "r²SCAN+U finite-difference Γ-point phonons with their ground state, 3 runs (24 atoms, 96 k-points, spin-polarised): 17 to 36 min each on 16 vCPUs (AMD EPYC), summing to 69 min.", "Together these used 20 vCPU-hours."]}}